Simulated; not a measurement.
{"material": "amorphous Ge₃₅Sb₂₀Se₄₅", "family": "selector and phase-change alloys", "design": {"base": "Se", "second": "Sb", "second_percent": 20, "third": "Ge", "third_percent": 35, "fourth": null, "fourth_percent": 0}, "nominal_atomic_percent": {"Ge": 35.0, "Sb": 20.0, "Se": 45.0}, "method": "One cell of this glass, which learned potentials quenched from the melt and DFT then relaxed. One cell's values scatter about the glass's. The melts were cooled under a load, which was chosen to bring six trial glasses near their measured densities. So fast a quench leaves more disorder than a real glass has, and the composition may really crystallise or unmix. VASP then calculated the cells in r²SCAN+rVV10 at one k-point, without spin. A cell counts as relaxed if no force is over 0.15 eV/Å. A learned potential proposes how the ions follow a strain or a field, and directions in which it slides are pinned. That can leave one cell's modulus a fifth too high. The moduli are Voigt's averages, an upper bound. Neighbours are counted within 0.4 Å of the sum of their covalent radii but not across four-membered rings, and their means are over the atoms. The mean bond length averages each kind of bond's median. The formation energy is from the elements' crystals and molecules, whose runs had their own cutoff and k-meshes, with no correction. The electrons' responses are plain r²SCAN's. The spectrum is of independent electrons on a finer mesh, with the empty bands raised by HSE06's shift. Tauc's line is fitted where α is 100,000 to 400,000 per cm. The index is at 1550 nm, from that spectrum alone. The index leaves out the defects' absorption, below the Tauc gap or under 0.25 eV in r²SCAN. A nearly gapless cell's index can be a fifth from the others'.", "check_against_measurements": {"summary": "Against measurements on chalcogenide films and glasses, this method's mean error, and its root-mean-square error in a change, were: density 3% low and 4% (32 cases, and 1 with no value); Young's modulus 14% low and 20% (32 cases); index 7% high and 11% (18 cases); dielectric constant κ 4% high and 24% (8 cases, and 2 with no value); Tauc gap 22% low and 29% (27 cases). Over amorphous materials of all sorts, they were 1% high and 2% for 50 bond lengths, and 1% high and 13% for 53 coordination numbers. Between like materials the Tauc gap did no better than predicting no change. There were too few cases to judge dielectric constant κ. No formation energy or thermal conductivity was compared.", "properties": {"density": {"bar": "met", "least_change_taken_as_resolved": "10%"}, "Young's modulus": {"bar": "missed, with an error in a change of 20%, against a bar of 13% and 44% for predicting no change", "least_change_taken_as_resolved": "22%"}, "refractive index": {"bar": "missed, with an error in a change of 11%, against a bar of 3.5% and 22% for predicting no change", "least_change_taken_as_resolved": "13%"}, "mean bond length": {"bar": "missed, with an error in a change of 2.7% among films, against a bar of 2% and 22% for predicting no change", "least_change_taken_as_resolved": "4%"}, "mean coordination number": {"bar": "missed, with an error in a change of 13% (15% among films), against a bar of 10% and 69% for predicting no change", "least_change_taken_as_resolved": "17%"}}, "failed": {"Tauc gap, between like materials": "an error in a change of 29%, against a bar of 9% and 24% for predicting no change"}}, "atoms_in_the_cell": {"Ge": 35, "Sb": 20, "Se": 45}, "density_g_per_cm3": 5.02, "youngs_modulus_gpa": 27.329, "mean_coordination": 2.92, "mean_bond_length_angstrom": 2.544, "formation_energy_ev_per_atom": -0.094, "bulk_modulus_gpa": 23.488, "shear_modulus_gpa": 10.462, "failures": [], "structure_from_the_learned_potential": {"cubic_cell_side_angstrom": 14.111, "positions_angstrom": {"Ge": [[6.593, 12.89, 7.434], [4.706, 8.785, 4.685], [13.594, 4.131, 9.045], [12.512, 1.969, 0.895], [11.025, 2.792, 11.555], [4.94, 6.284, 4.872], [4.656, 7.008, 8.864], [10.352, 7.637, 5.698], [3.88, 2.727, 5.017], [13.662, 11.997, 7.447], [11.892, 4.97, 3.331], [8.127, 5.079, 8.393], [1.554, 7.041, 11.6], [4.767, 5.255, 7.079], [3.644, 13.628, 3.355], [7.876, 12.847, 4.15], [2.992, 13.42, 8.409], [4.157, 12.11, 10.152], [4.529, 2.159, 9.711], [4.885, 5.656, 12.51], [1.361, 13.459, 0.971], [0.056, 9.305, 0.399], [8.068, 4.601, 10.935], [11.612, 9.775, 0.662], [10.141, 5.483, 6.882], [2.238, 9.715, 8.027], [11.812, 0.157, 9.352], [9.316, 9.723, 12.659], [7.586, 2.321, 12.018], [6.778, 8.411, 10.603], [0.344, 8.074, 7.736], [6.95, 9.941, 1.331], [11.144, 3.785, 5.37], [8.685, 11.55, 2.225], [6.572, 14.055, 0.793]], "Sb": [[8.617, 0.54, 7.674], [12.391, 7.521, 3.89], [2.873, 5.042, 3.778], [10.604, 9.81, 7.235], [10.051, 13.85, 5.298], [7.326, 5.911, 3.702], [2.783, 10.049, 1.607], [13.54, 13.551, 11.253], [13.19, 5.445, 13.821], [0.613, 6.515, 5.373], [3.396, 6.736, 1.535], [9.831, 2.318, 1.41], [1.2, 1.063, 9.545], [13.848, 1.719, 4.35], [4.18, 13.471, 12.519], [12.238, 8.526, 9.239], [6.322, 7.287, 1.371], [13.672, 3.859, 6.27], [14.076, 3.755, 2.176], [9.198, 2.262, 4.299]], "Se": [[1.557, 6.516, 9.204], [6.755, 11.367, 5.628], [11.329, 2.557, 9.158], [2.107, 0.929, 4.973], [9.212, 8.908, 10.471], [3.737, 7.756, 12.348], [6.554, 3.606, 7.379], [1.149, 4.865, 12.359], [6.751, 2.424, 0.1], [6.331, 11.523, 9.395], [13.121, 13.797, 1.251], [7.182, 7.294, 8.255], [2.713, 10.241, 10.308], [8.335, 8.152, 4.525], [10.88, 10.809, 2.736], [0.252, 7.067, 1.348], [2.345, 8.826, 3.934], [6.385, 0.786, 10.674], [9.938, 8.091, 0.161], [7.216, 6.406, 12.4], [10.278, 4.947, 11.97], [13.374, 11.272, 9.654], [2.893, 3.746, 7.031], [11.745, 5.874, 8.677], [4.314, 4.564, 0.391], [4.898, 4.53, 10.453], [10.278, 4.921, 1.591], [1.49, 11.972, 2.843], [5.089, 11.362, 1.939], [3.042, 0.941, 1.335], [6.536, 0.563, 3.278], [4.366, 9.054, 7.196], [13.992, 8.648, 12.128], [4.686, 0.205, 7.004], [13.118, 2.254, 12.58], [1.921, 12.136, 13.17], [11.106, 11.239, 12.897], [7.069, 10.43, 13.059], [12.712, 10.614, 5.823], [1.914, 11.871, 6.802], [2.832, 1.482, 11.632], [13.121, 0.188, 7.287], [9.899, 12.923, 9.128], [8.977, 13.349, 0.707], [9.633, 1.045, 12.186]]}}, "structure_relaxed_by_dft": {"cubic_cell_side_angstrom": 14.132, "positions_angstrom": {"Ge": [[6.583, 12.877, 7.474], [4.64, 8.849, 4.67], [13.805, 4.505, 9.205], [12.546, 1.923, 0.875], [11.043, 2.77, 11.527], [4.871, 6.331, 4.833], [4.636, 6.984, 8.889], [10.466, 7.596, 5.644], [4.011, 2.741, 4.991], [13.754, 12.024, 7.443], [12.057, 4.916, 3.362], [8.153, 5.116, 8.414], [1.439, 6.994, 11.685], [4.749, 5.299, 7.046], [3.781, 13.559, 3.329], [7.771, 12.955, 4.131], [3.011, 13.368, 8.518], [4.206, 12.017, 10.197], [4.496, 2.162, 9.708], [4.869, 5.647, 12.51], [1.346, 13.465, 0.949], [14.101, 9.275, 0.44], [8.079, 4.573, 10.942], [11.586, 9.84, 0.741], [10.216, 5.5, 6.948], [2.215, 9.682, 8.02], [11.813, 0.158, 9.326], [9.299, 9.738, 12.706], [7.579, 2.304, 11.985], [6.784, 8.44, 10.641], [0.217, 8.151, 7.649], [6.908, 9.991, 1.389], [11.33, 3.814, 5.473], [8.639, 11.63, 2.249], [6.528, 0.007, 0.706]], "Sb": [[8.614, 0.488, 7.726], [12.553, 7.48, 3.864], [2.904, 4.951, 3.626], [10.689, 9.847, 7.084], [10.001, 13.811, 5.325], [7.296, 5.926, 3.736], [2.633, 9.985, 1.657], [13.512, 13.542, 11.254], [12.907, 5.421, 13.886], [0.803, 6.492, 5.31], [3.53, 6.803, 1.492], [9.876, 2.329, 1.474], [1.223, 1.006, 9.599], [14.056, 1.787, 4.391], [4.206, 13.452, 12.547], [12.201, 8.636, 9.266], [6.453, 7.317, 1.35], [13.873, 3.901, 6.354], [0.056, 3.687, 2.035], [9.411, 2.304, 4.377]], "Se": [[1.433, 6.552, 9.228], [6.527, 11.496, 5.538], [11.316, 2.523, 9.155], [2.273, 0.901, 5.019], [9.194, 8.965, 10.507], [3.652, 7.724, 12.426], [6.581, 3.68, 7.312], [0.918, 4.819, 12.342], [6.693, 2.485, 0.019], [6.384, 11.441, 9.372], [13.104, 13.746, 1.156], [7.155, 7.316, 8.299], [2.747, 10.158, 10.319], [8.356, 8.145, 4.596], [10.836, 10.908, 2.826], [0.191, 7.006, 1.27], [2.208, 8.974, 4.081], [6.379, 0.764, 10.631], [9.922, 8.135, 0.217], [7.216, 6.416, 12.372], [10.285, 4.927, 11.995], [13.566, 11.297, 9.675], [2.928, 3.73, 6.991], [11.729, 5.978, 8.832], [4.243, 4.572, 0.379], [5.01, 4.516, 10.451], [10.339, 4.932, 1.681], [1.453, 12.005, 2.838], [4.959, 11.401, 1.691], [3.063, 0.903, 1.331], [6.415, 0.629, 3.218], [4.365, 9.032, 7.208], [13.977, 8.708, 12.145], [4.734, 0.289, 7.242], [13.123, 2.206, 12.58], [1.898, 12.184, 13.126], [11.091, 11.257, 12.953], [7.045, 10.433, 13.126], [12.943, 10.491, 5.839], [2.02, 11.88, 6.816], [2.822, 1.455, 11.666], [13.141, 0.176, 7.246], [9.912, 12.89, 9.174], [8.94, 13.401, 0.7], [9.624, 1.054, 12.226]]}}, "run_times": ["melt and quench on a learned NEP in LAMMPS, and an anneal on PET-MAD-S 1.6, 6 runs (100 atoms): 1,233 to 1,343 s each on 4 vCPUs (AMD EPYC).", "r²SCAN+rVV10 relaxation in VASP, 6 runs (100 atoms): 557 to 1,734 s each on 16 vCPUs (AMD EPYC).", "r²SCAN response to a field in VASP, 4 runs (100 atoms): 2,165 to 5,392 s each on 16 vCPUs (AMD EPYC).", "r²SCAN+rVV10 force constants in VASP, 4 runs (100 atoms): 518 to 764 s each on 16 vCPUs (AMD EPYC).", "r²SCAN+rVV10 elastic constants in VASP, 6 runs (100 atoms): 905 to 1,393 s each on 16 vCPUs (AMD EPYC).", "HSE06 levels in VASP, 4 runs (100 atoms): 218 to 259 s each on 16 vCPUs (AMD EPYC).", "r²SCAN optical spectrum in VASP, 4 runs (100 atoms): 430 to 643 s each on 16 vCPUs (AMD EPYC, Intel Xeon)."]}